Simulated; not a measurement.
{"formula": "K3NaU3S8", "space_group": "R-3m", "property": "band gap", "method": {"name": "HSE06, without phonons or spin–orbit coupling", "program": "dft", "known_error": "We have no test on such magnets, and in our tests on four magnetic dioxides of actinides HSE06 missed the measured gap by 0.3 eV on average."}, "notes": ["The least direct gap is taken within one spin.", "Spin–orbit coupling, which is left out, splits a partly filled f shell, and may change this gap markedly.", "Coordinates of k are in the reciprocal axes of the conventional cell.", "The remaining notes are on the crystal's structure and ground state.", "A partly filled 5f shell has several states in r²SCAN, and a calculation can end in one that is up to 0.1 eV per atom above the lowest, with another gap and another ranking of the magnetic orders.", "The ground state's moments on uranium are the spins alone, without the orbital moments that spin–orbit coupling brings. The real moments on uranium, and their order, may be quite different, or they may vanish.", "r²SCAN puts the filled 5f levels of uranium too high and the empty ones too low, so the real gap may be much wider than r²SCAN's.", "r²SCAN+rVV10 can choose the wrong magnetic order, or give one to a crystal that really has none."], "caution": "Some of these results are doubtful; see the notes after them.", "structure": {"cell": {"a": 8.104, "c": 21.638}, "sites": [["K", "9d", 0.5, 0, 0.5], ["Na", "3a", 0, 0, 0], ["U", "9e", 0.5, 0, 0], ["S", "6c", 0, 0, 0.2642], ["S", "18h", 0.1562, 0.8438, 0.6001]], "relaxed_in": "r²SCAN+rVV10", "starting_structure": "a calculated one from the Alexandria database"}, "values": {"band_gap_eV": 2.34, "gap_type": "indirect", "valence_top_at": "Γ", "conduction_bottom_at": "zone-boundary point k = (0.5, 0, 0.5)", "least_direct_gap_eV": 2.47, "least_direct_gap_at": "Γ", "band_gap_with_spin_orbit_eV": null}, "ground_state": {"method": "r²SCAN+rVV10", "program": "dft", "energy_above_hull_meV_per_atom": 39, "band_gap_eV": 0.53, "band_gap_with_spin_orbit_eV": 0.44, "magnetic_order": "ferromagnetic", "kind_of_order_is_decided_in_this_method": false}, "notes_on_the_results": {"notes": ["Both edges belong to the majority spin.", "HSE06's state is the lower of two that were found with the d or f orbitals filled differently, by 1 meV per atom.", "HSE06 with spin–orbit coupling isn't set up here for magnets. The change that the coupling makes in r²SCAN+rVV10 would leave a gap of 2.25 eV, but what it does to this partly filled shell there needn't hold in HSE06.", "The remaining notes are on the crystal's structure and ground state.", "The magnetic order is undecided, since the lowest states are too close to rank with confidence."]}, "run_times": {"this_property": ["HSE06 single point with band energies, 2 runs (15 atoms, 16 k-points, bands at 4 k-points, spin-polarised): 3.5 min each on 16 vCPUs (Intel Xeon).", "PBEsol+U single point, 2 runs (15 atoms, 9 k-points, spin-polarised): 14 to 36 s each on 4 vCPUs (Intel Xeon).", "PBEsol+U search for the lowest filling of the orbitals (15 atoms, 9 k-points, spin-polarised, light settings): 3.7 min on 4 vCPUs (Intel Xeon).", "Together these used 2.2 vCPU-hours."]}}